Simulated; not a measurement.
{"formula": "WOBr4", "space_group": "I4", "property": "band gap under pressure", "method": {"name": "r²SCAN+rVV10, from cells of slightly less and more volume with the shape and atoms relaxed, at 0 K", "program": "dft", "known_error": "In our tests of r²SCAN on nine mostly stiff crystals without moments, the gap's dE/d ln V was on average 1.0 eV from the measured one and its dE/dP 7 meV per GPa, though a soft crystal's error per GPa can be many times that."}, "notes": ["Its molecules, chains or layers are only weakly bound to one another, so the modulus, and any slope per GPa, is rough.", "The slopes leave out spin–orbit coupling, which can change them.", "The remaining notes are on the crystal's structure and ground state.", "The gap of a halide in r²SCAN+rVV10 is typically 25 to 35% too narrow, by our tests.", "With spin–orbit coupling a gap in r²SCAN+rVV10 is usually too narrow, so it needn't be nearer the real one than the gap without."], "structure": {"cell": {"a": 9.03, "c": 3.85}, "sites": [["W", "2a", 0, 0, 0], ["O", "2a", 0, 0, 0.4557], ["Br", "8c", 0.0715, 0.7388, 0.9377]], "relaxed_in": "r²SCAN+rVV10", "starting_structure": "a calculated one from the Materials Project"}, "values": {"gap_slope_with_pressure_meV_per_GPa": -118, "gap_slope_with_log_volume_eV": 1.88, "least_direct_gap_slope_with_log_volume_eV": 1.88, "hydrostatic_bulk_modulus_GPa": 16.0}, "ground_state": {"method": "r²SCAN+rVV10", "program": "dft", "energy_above_hull_meV_per_atom": 0, "band_gap_eV": 1.27, "band_gap_with_spin_orbit_eV": 1.06, "magnetic_order": "none"}, "notes_on_the_results": {"notes": ["With 2% less and more volume (steps of 0.02 in ln V), and the shape and atoms relaxed, the pressure changes by +0.35 and −0.29 GPa, which is a bulk modulus of 16.0 GPa. Each 1% of volume changes a by 0.44% and c by 0.11%.", "The r²SCAN+rVV10 gap changes by −37 meV when squeezed and by +38 meV when stretched, so dE/d ln V is 1.88 eV and dE/dP is −117.6 meV per GPa.", "The gap stays direct, so the least direct gap has nearly the same slope."]}, "run_times": {"this_property": ["r²SCAN+rVV10 relaxation in a fixed cell, 5 runs (6 atoms, 320 k-points): from 7 s (3 steps) to 12 s (5 steps) on 16 vCPUs (AMD EPYC), summing to 49 s.", "r²SCAN+rVV10 single point with band energies, 3 runs (6 atoms, 81 k-points, bands at 37 k-points): 8 to 9 s each on 4 vCPUs (AMD EPYC), summing to 25 s.", "Together these used 15 vCPU-minutes."]}}